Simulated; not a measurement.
{"formula": "LiPmTe2", "space_group": "R-3m", "property": "band gap", "method": {"name": "HSE06, without phonons or spin–orbit coupling, but for the values that name the coupling", "program": "our DFT code", "known_error": "In our tests on six semiconductors with 4f electrons in the core, HSE06's gap was narrower than the measured one, mostly an edge of absorption, by 0.35 eV on average and by up to 0.6."}, "notes": ["Real 4f levels can lie within the gap, and absorb light below it.", "Coordinates of k are in the reciprocal axes of the conventional cell.", "The remaining notes are on the crystal's structure and ground state.", "Pm is calculated as trivalent, with its 4f electrons held in the core, so their moment and levels are left out. Its PAW file is pslibrary's, regenerated with an added f projector that was set by agreement with VASP.", "The ground state's values with spin–orbit coupling are our DFT code's without it, plus the changes that VASP finds in r²SCAN, since our DFT code can't add it with our PAW files that hold 4f electrons in the core."], "caution": "The crystal's structure or ground state is in some doubt; see the notes after the results.", "values": {"band_gap_eV": 1.34, "gap_type": "indirect", "valence_top_at": "Γ", "conduction_bottom_at": "zone-boundary point k = (0, 0.5, 1)", "least_direct_gap_eV": 2.63, "least_direct_gap_at": "Γ", "band_gap_with_spin_orbit_eV": 1.1, "least_direct_gap_with_spin_orbit_eV": 2.37}, "structure": {"cell": {"a": 4.413, "c": 21.153}, "sites": [["Li", "3a", 0, 0, 0], ["Pm", "3b", 0, 0, 0.5], ["Te", "6c", 0, 0, 0.2535]], "relaxed_in": "r²SCAN+rVV10", "starting_structure": "a calculated one, made by putting other elements into a structure from the Materials Project or the Crystallography Open Database and relaxing it with the learned potential PET-OMat"}, "ground_state": {"method": "r²SCAN+rVV10", "program": "our DFT code", "energy_above_hull_meV_per_atom": 0, "band_gap_eV": 1.03, "band_gap_with_spin_orbit_eV": 0.78, "magnetic_order_without_4f_moments": "none"}, "notes_on_the_results": {"notes": ["The gap with spin–orbit coupling is HSE06's, less the 0.24 eV that the coupling takes from the gap in VASP's r²SCAN on this structure. That is only an estimate, and may be too wide, since VASP's band edges weren't searched for. The least direct gap with it is estimated in the same way. The coupling can't be added in our DFT code, since our PAW files with 4f electrons in the core are only scalar-relativistic.", "The remaining notes are on the crystal's structure and ground state.", "The ground state's band edges weren't searched for again with spin–orbit coupling, so its gap with that may be too wide."]}, "run_times": {"this_property": ["Our DFT code, HSE06 single point with band energies (4 atoms, 108 k-points, bands at 2 k-points): 49 s on 16 vCPUs (Intel Xeon)."]}}